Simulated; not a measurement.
{"formula": "V2MoO8", "space_group": "C2/m", "property": "Seebeck coefficient against doping and temperature", "of": {"carriers": "holes"}, "method": {"name": "Boltzmann equation at a constant relaxation time, on r²SCAN's bands with spin–orbit coupling", "program": "The DFT code and BoltzTraP2 26.3.1", "known_error": "In our tests on six undoped semimetals at 300 K, it had the wrong sign in four, and missed the measured coefficients by 9 to 177 μV/K. In later tests with the DFT code on ScAs and WSi₂, whose bands overlap by over 1 eV, it had the right signs, and missed their small coefficients by up to 7 μV/K. In our tests on 18 doped crystals with gaps under 1 eV in r²SCAN, it missed 76 measured coefficients by 24 μV/K in the median, and nine in ten by under 100. Our checks add no k-points between the lines that a note describes, so a value can occasionally be off by several times what they show, above all where many bands cross near an edge, as in a supercell."}, "notes": ["The undoped values hang on the gap, and the coefficient above all on the assumption that electrons and holes have the same relaxation time.", "Each mass is that of one parabolic band with as many holes and the same conductivity or Seebeck coefficient. Those are of the holes alone, and count the undoped crystal's own among them.", "While one sign of carrier conducts, the coefficient depends on how the relaxation time changes with energy, and not on its length. The second set of values has scattering in proportion to the density of states, which in doped crystals missed measurements by more, nearly always falling short, and sometimes had the wrong sign.", "Doping only moves the Fermi level in the static crystal's bands, which is crude at 10²¹ per cm³. Phonon drag and polarons are left out, and whether the crystal can be so doped or so heated isn't calculated.", "The remaining notes are on the crystal's structure and ground state.", "A real form can lie above another if it is made at high pressure or temperature. DFT can also misrank two forms, as r²SCAN puts rutile above anatase, and hcp Co above bcc."], "caution": "Some of these results are doubtful; see the notes after them.", "structure": {"cell": {"a": 19.188, "b": 3.71, "c": 3.857, "beta": 90.21}, "sites": [["V", "4i", 0.1896, 0, 0.0909], ["Mo", "2a", 0, 0, 0], ["O", "2b", 0, 0.5, 0], ["O", "2c", 0, 0, 0.5], ["O", "4i", 0.0987, 0, 0.0044], ["O", "4i", 0.189, 0, 0.5025], ["O", "4i", 0.2913, 0, 0.9935]], "relaxed_in": "r²SCAN", "starting_structure": "a calculated one from the Materials Project"}, "values": {"net_doping_per_cm3": [1e+18, 1e+19, 1e+20, 1e+21], "seebeck_coefficient_microvolt_per_K": {"300 K": [-182, -113, 242, 129], "600 K": [-106, -102, -4, 184], "900 K": [-80, -78, -47, 175]}, "seebeck_coefficient_with_scattering_by_density_of_states_microvolt_per_K": {"300 K": [-243, -281, -122, 66], "600 K": [-147, -154, -204, -68], "900 K": [-115, -118, -143, -189]}, "seebeck_coefficient_by_axis_microvolt_per_K": {"best conducting": {"300 K": [-144, -39, 259, 128], "600 K": [-76, -67, 65, 185], "900 K": [-51, -47, 1, 190]}, "second": {"300 K": [-232, -235, 140, 130], "600 K": [-145, -149, -142, 176], "900 K": [-117, -118, -122, 103]}, "third": {"300 K": [498, 446, 290, 164], "600 K": [476, 464, 385, 207], "900 K": [458, 453, 412, 259]}}, "conductivity_over_relaxation_time_1e18_per_ohm_m_s": {"300 K": [0.86, 0.6, 1.1, 10], "600 K": [4.8, 4.5, 3.2, 10], "900 K": [9.4, 9.2, 7.6, 11]}, "conductivity_over_relaxation_time_by_axis_1e18_per_ohm_m_s": {"best conducting": {"300 K": [1.4, 1.1, 2.9, 26], "600 K": [7.9, 7.5, 6.3, 26], "900 K": [16, 15, 13, 27]}, "second": {"300 K": [1.1, 0.7, 0.53, 3.3], "600 K": [6.3, 5.8, 3.3, 4.1], "900 K": [13, 12, 9.3, 6.2]}, "third": {"300 K": [0.0035, 0.0064, 0.044, 0.49], "600 K": [0.019, 0.022, 0.057, 0.5], "900 K": [0.045, 0.048, 0.082, 0.53]}}, "undoped_seebeck_coefficient_microvolt_per_K": {"300 K": -185, "600 K": -106, "900 K": -80}, "undoped_seebeck_coefficient_with_scattering_by_density_of_states_microvolt_per_K": {"300 K": -238, "600 K": -146, "900 K": -115}, "undoped_seebeck_coefficient_by_axis_microvolt_per_K": {"best conducting": {"300 K": -151, "600 K": -77, "900 K": -52}, "second": {"300 K": -229, "600 K": -145, "900 K": -117}, "third": {"300 K": 504, "600 K": 477, "900 K": 458}}, "undoped_conductivity_over_relaxation_time_1e18_per_ohm_m_s": {"300 K": 0.9, "600 K": 4.8, "900 K": 9.4}, "undoped_conductivity_over_relaxation_time_by_axis_1e18_per_ohm_m_s": {"best conducting": {"300 K": 1.5, "600 K": 8.0, "900 K": 16}, "second": {"300 K": 1.2, "600 K": 6.4, "900 K": 13}, "third": {"300 K": 0.0032, "600 K": 0.019, "900 K": 0.044}}, "undoped_carriers_of_each_sign_per_cm3": {"300 K": 6.8e+18, "600 K": 4e+19, "900 K": 8.6e+19}, "fermi_level_below_the_valence_band_top_eV": {"300 K": [-0.09, -0.07, -0.02, 0.07], "600 K": [-0.15, -0.14, -0.09, 0.04], "900 K": [-0.21, -0.2, -0.16, 0.0]}, "conductivity_mass_in_electron_masses": {"300 K": [2.6, 2.6, 2.6, 2.8], "600 K": [2.8, 2.8, 2.8, 2.8], "900 K": [2.8, 2.8, 2.8, 2.9]}, "seebeck_mass_in_electron_masses": {"300 K": [4.0, 4.0, 4.0, 5.0], "600 K": [4.5, 4.5, 4.6, 4.7], "900 K": [4.4, 4.4, 4.4, 4.3]}, "highest_power_factor_over_relaxation_time_1e10_W_per_m_K2_s": {"300 K": 17, "600 K": 35, "900 K": 34}, "doping_at_that_power_factor_per_cm3": {"300 K": 1e+21, "600 K": 1e+21, "900 K": 1e+21}, "seebeck_coefficient_at_that_power_factor_microvolt_per_K": {"300 K": 129, "600 K": 184, "900 K": 175}, "gap_of_these_bands_eV": 0.11}, "ground_state": {"method": "r²SCAN", "program": "dft", "energy_above_hull_meV_per_atom": 72, "magnetic_order": "none"}, "notes_on_the_results": {"notes": ["The undoped crystal's own electrons and holes change the coefficient by 10 μV/K or more up to 10²⁰ per cm³ at 300 K, up to 10²¹ at 600 K and up to 10²¹ at 900 K, and the second set's often at heavier doping and lower temperature too. Those values, of which some even have their sign reversed, hang on the gap, and on giving electrons and holes the same relaxation time. r²SCAN usually makes a gap too narrow. HSE06 gives these bands a gap of 0.82 eV.", "The bands have a gap of 0.11 eV, against a gap of 0.11 eV without spin–orbit coupling. A narrow gap or an overlap can change much with the method, and these results with it.", "Within 0.3 eV of their top, the valence bands have maxima at the zone-boundary point k = (0.5, 0.5, −0.5) (one valley), at the zone-boundary point k = (0.5, 0.5, −0.5) (one valley, 0.09 eV lower) and at a point near k = (0.01, 0.51, −0.5) (2 valleys, 0.11 eV lower). Here k is in the reciprocal axes of the conventional cell. Valleys with a barrier of under 15 meV between them count as one. Where two bands cross, the interpolation can make the crossing look like a valley.", "The sums count the calculated bands' states within 1.2 eV of the band edges, with BoltzTraP2's limit on the Fermi function's argument (fd._FD_XMAX) set to 60. For the second set, our script finds the mean squared velocity at each energy in bins of 0.005 meV, on up to eight randomly shifted k-meshes.", "BoltzTraP2 interpolated the bands from 1,495 k-points that symmetry leaves distinct, and misses further points near the edges by about 1 meV. The crystal's lattice planes lie up to 9.6 Å apart, so each k-point near a band edge was put on a line of 16 across the zone, at right angles to those planes. As a check, the sums were repeated with lines of half as many, and with a Fourier series that is smoother from one line to the next, and on a coarser mesh of the interpolated bands, each time with other random shifts. That changes the given tables of Seebeck coefficients and conductivities by 2% or less, with a coefficient's size taken as at least 86 μV/K and at most 500.", "The values without an axis are for grains of all orientations side by side. In so low a symmetry the axes are the conductivity's principal ones, which are found anew at each doping and temperature. It can conduct under 5% as well along the third as it does at best, so the coefficient there is of little use, and a few carriers of the other sign can set it.", "The highest power factor is sought among the dopings of 10¹⁷ to 10²¹ per cm³ that give the coefficient the carriers' own sign, and leave the Fermi level within 0.5 eV of the gap. At 300, 600 and 900 K it is still rising at one of those limits.", "The remaining notes are on the crystal's structure and ground state.", "Another structure of this formula, one from the Materials Project in space group Cm, lies 48 meV per atom below the crystal.", "In r²SCAN, a gap as narrow as this crystal's is often half the real one, or less."]}, "run_times": {"this_property": ["r²SCAN+SOC single point with band energies, 4 runs (11 atoms, 160 k-points): from 13 s (bands at 87 k-points) to 27 s (bands at 229 k-points) on 16 vCPUs (AMD EPYC), summing to 78 s.", "r²SCAN+SOC single point with band energies, 5 runs (11 atoms, 160 k-points): from 94 s (bands at 201 k-points) to 3.8 min (bands at 200 k-points) on 4 vCPUs (Intel Xeon), summing to 14 min.", "BoltzTraP2, band interpolation and Boltzmann transport, 2 runs (11 atoms, 8 bands, 1,495 irreducible k-points): 1.9 to 2.5 min each on 16 vCPUs (AMD EPYC).", "BoltzTraP2, band interpolation and Boltzmann transport, 2 runs (11 atoms, 8 bands): 46 s (839 irreducible k-points) and 59 s (1,495 irreducible k-points) on 4 vCPUs (AMD EPYC).", "BoltzTraP2, band interpolation and search for valleys (11 atoms, 8 bands, 499 irreducible k-points): 27 s on 4 vCPUs (Intel Xeon).", "Together these used 2.6 vCPU-hours."]}}